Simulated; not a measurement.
{"formula": "KReO4", "space_group": "I4_1/a", "property": "Seebeck coefficient against doping and temperature", "of": {"carriers": "electrons"}, "method": {"name": "Boltzmann equation at a constant relaxation time, on HSE06's bands with spin–orbit coupling, as our own script fitted them to its levels and r²SCAN's", "program": "The DFT code and BoltzTraP2 26.3.1", "known_error": "In our only tests with gaps over 1 eV in r²SCAN, on three oxides and TiCoSb, whose gaps reach 2.2 eV, it fell short of all 14 measured coefficients, typically by a third."}, "notes": ["BoltzTraP2 interpolated the bands from 51 k-points that symmetry leaves distinct, and misses further points near the edges by about 3 meV.", "Each mass is that of one parabolic band with as many electrons and the same conductivity or Seebeck coefficient.", "The values without an axis are for grains of all orientations side by side.", "While one sign of carrier conducts, the coefficient depends on how the relaxation time changes with energy, and not on its length. The second set of values has scattering in proportion to the density of states, which in doped crystals missed measurements by more, nearly always falling short, and sometimes had the wrong sign.", "Doping only moves the Fermi level in the static crystal's bands, which is crude at 10²¹ per cm³. Phonon drag and polarons are left out, and whether the crystal can be so doped or so heated isn't calculated.", "The remaining notes are on the crystal's structure and ground state.", "The gap in r²SCAN is typically 20 to 30% too narrow, by our tests."], "caution": "Some of these results are doubtful; see the notes after them.", "values": {"net_doping_per_cm3": [1e+18, 1e+19, 1e+20, 1e+21], "seebeck_coefficient_microvolt_per_K": {"300 K": [-636, -438, -245, -88], "600 K": [-739, -541, -344, -164], "900 K": [-798, -600, -402, -212]}, "seebeck_coefficient_with_scattering_by_density_of_states_microvolt_per_K": {"300 K": [-576, -378, -187, -24], "600 K": [-668, -470, -273, -87], "900 K": [-728, -530, -332, -139]}, "seebeck_coefficient_by_axis_microvolt_per_K": {"a": {"300 K": [-634, -436, -243, -89], "600 K": [-741, -543, -347, -168], "900 K": [-800, -601, -404, -212]}, "c": {"300 K": [-645, -447, -253, -80], "600 K": [-728, -530, -333, -145], "900 K": [-794, -595, -398, -208]}}, "conductivity_over_relaxation_time_1e18_per_ohm_m_s": {"300 K": [0.0084, 0.084, 0.81, 6.1], "600 K": [0.0053, 0.053, 0.52, 4.2], "900 K": [0.0035, 0.034, 0.34, 3.0]}, "conductivity_over_relaxation_time_by_axis_1e18_per_ohm_m_s": {"a": {"300 K": [0.01, 0.1, 0.99, 7.4], "600 K": [0.0065, 0.065, 0.64, 5.2], "900 K": [0.0043, 0.043, 0.42, 3.7]}, "c": {"300 K": [0.0046, 0.046, 0.46, 3.7], "600 K": [0.0029, 0.029, 0.28, 2.3], "900 K": [0.0018, 0.018, 0.18, 1.5]}}, "fermi_level_above_the_conduction_band_bottom_eV": {"300 K": [-0.13, -0.07, 0.0, 0.09], "600 K": [-0.33, -0.21, -0.09, 0.05], "900 K": [-0.56, -0.38, -0.2, -0.02]}, "conductivity_mass_in_electron_masses": {"300 K": [3.4, 3.4, 3.5, 4.6], "600 K": [5.3, 5.3, 5.4, 6.6], "900 K": [8.2, 8.2, 8.3, 9.4]}, "seebeck_mass_in_electron_masses": {"300 K": [3.0, 3.0, 3.0, 3.1], "600 K": [3.3, 3.3, 3.4, 3.5], "900 K": [3.5, 3.5, 3.5, 3.5]}, "highest_power_factor_over_relaxation_time_1e10_W_per_m_K2_s": {"300 K": 5.9, "600 K": 11, "900 K": 13}, "doping_at_that_power_factor_per_cm3": {"300 K": 3e+20, "600 K": 9e+20, "900 K": 1e+21}, "seebeck_coefficient_at_that_power_factor_microvolt_per_K": {"300 K": -157, "600 K": -172, "900 K": -212}, "gap_of_these_bands_eV": 5.63}, "structure": {"origin_choice": 2, "cell": {"a": 5.699, "c": 12.495}, "sites": [["K", "4a", 0, 0.25, 0.125], ["Re", "4b", 0, 0.25, 0.625], ["O", "16f", 0.1244, 0.0336, 0.7039]], "relaxed_in": "r²SCAN", "starting_structure": "a measured one from the Crystallography Open Database"}, "ground_state": {"method": "r²SCAN", "program": "dft", "energy_above_hull_meV_per_atom": 0, "magnetic_order": "none"}, "notes_on_the_results": {"notes": ["The bands are r²SCAN's, corrected by a fit to HSE06's own levels at 51 k-points. Near the edges the fit misses a point that is left out of it by about 3 meV, on average.", "The bands have a gap of 5.63 eV, against a gap of 4.55 eV in r²SCAN with spin–orbit coupling.", "Within 0.3 eV of their bottom, the conduction bands have minima at Γ (one valley) and at Γ (one valley, 0.16 eV higher).", "The highest power factor is sought among the dopings of 10¹⁷ to 10²¹ per cm³ that give the coefficient the carriers' own sign, and leave the Fermi level within 0.5 eV of the gap. At 900 K it is still rising at one of those limits.", "The remaining notes are on the crystal's structure and ground state.", "An estimate puts this formula's other structure higher. It rests on a stored DFT result in the DFT code's r²SCAN+rVV10, shifted by a fit to the scale of the DFT code's r²SCAN. Only the shift depends on a structure that a learned potential relaxed."]}, "run_times": {"this_property": ["r²SCAN+SOC single point with band energies, 4 runs (12 atoms, 4×4×4 k-mesh): from 7 s (bands at 3 k-points) to 12 s (bands at 38 k-points) on 16 vCPUs (AMD EPYC), summing to 36 s.", "Gaussian-process model of a hybrid's correction to the bands, 3 runs: 1 to 2 s each on 4 vCPUs (Intel Xeon), summing to 4 s.", "HSE06+SOC single point with band energies, 2 runs (12 atoms, 16 k-points, light settings): 72 s (bands at 20 k-points) and 75 s (bands at 26 k-points) on 16 vCPUs (AMD EPYC).", "BoltzTraP2, band interpolation and Boltzmann transport (12 atoms, 14 bands, 51 irreducible k-points): 6 s on 4 vCPUs (Intel Xeon).", "BoltzTraP2, band interpolation and search for valleys (12 atoms, 14 bands, 51 irreducible k-points): 2 s on 4 vCPUs (Intel Xeon).", "Together these used 50 vCPU-minutes."]}}